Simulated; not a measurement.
{"formula": "Al2Te5", "space_group": "C2/m", "property": "point defect", "of": {"defect": "F on Te's site", "site": ["Te", "4i", 0.4116, 0, 0.1242]}, "method": {"name": "r²SCAN+rVV10 supercell at one k-point, searched from several starting structures in PBEsol, corrected for its size, and set against HSE06's band edges", "program": "VASP 6.6.1, with our DFT code for the band edges and the permittivity, and pydefect 0.10.1 for the correction", "known_error": "Twenty donors' levels were 0.15 eV from measured ones on average, but the seven deeper than 0.1 eV were 0.4 off and the worst 1.4; formation energies were 0.5 eV off for Schottky and Frenkel pairs, nearly all in halides, and a like calculation of neutral oxygen vacancies was 0.8 eV off."}, "notes": ["Charges from +1 to −3 were calculated, in a supercell of 49 atoms whose images lie 9.9 Å apart. There, at one mean-value k-point, away from Γ, VASP relaxed 19 defect structures with PBEsol, and then, with r²SCAN+rVV10, the best at each charge that the defect held. A relaxation stops, often at its first step in the second functional, once it is predicted to gain under 4 meV more in the first or 8 meV in the second, and that gain is counted. One that runs out of steps may have up to 50 meV left. The size correction (after Kumagai and Oba) uses a static permittivity of 8 to 55 by axis. Of three sites it is on the one that is lowest at a charge of +1, by 0.48 and 2.59 eV in PBEsol. Its other charges were started only there, and on another site its levels may differ.", "F₂ is taken as no richer than at 1000 K and 1 bar, and all else is at 0 K.", "The remaining notes are on the crystal's structure and ground state.", "Without spin–orbit coupling, a narrow gap in r²SCAN+rVV10 of a compound of Sb, Te, Hg or Tl can be too wide as well as too narrow."], "caution": "Some of these results are doubtful; see the notes after them.", "structure": {"cell": {"a": 13.705, "b": 4.168, "c": 9.945, "beta": 126.79}, "sites": [["Al", "4i", 0.3726, 0, 0.5972], ["Te", "2a", 0, 0, 0], ["Te", "4i", 0.182, 0, 0.607], ["Te", "4i", 0.4116, 0, 0.1242]], "relaxed_in": "r²SCAN+rVV10", "starting_structure": "a calculated one from the Materials Project"}, "values": {"host_band_gap_eV": 1.43, "stable_charges": [1, -1, -2, -3], "further_charges_may_be_stable": true, "transition_levels": [{"charges": "+1/-1", "above_valence_band_eV": 0.85, "below_conduction_band_eV": 0.57}, {"charges": "-1/-2", "above_valence_band_eV": 0.99, "below_conduction_band_eV": 0.43}, {"charges": "-2/-3", "above_valence_band_eV": 1.16, "below_conduction_band_eV": 0.27}], "formation_energy_with_fermi_level_at_valence_band_top_eV": {"+1": 0.7, "-1": 2.41, "-2": 3.4, "-3": 4.56}, "formation_energy_with_fermi_level_in_mid_gap_eV": 1.41, "growth_for_these_energies": {"favours_the_defect": "most", "chemical_potentials_from_elements_at_0_K_eV": {"F": -4.79, "Te": -0.03}, "in_equilibrium_with": ["solid Al₂Te₃ from the Materials Project", "solid AlF₃ from the Materials Project"]}, "unpaired_electrons": {"+1": 0, "-1": 0, "-2": 1, "-3": 0}}, "ground_state": {"method": "r²SCAN+rVV10", "program": "our DFT code", "energy_above_hull_meV_per_atom": 0, "magnetic_order": "none"}, "notes_on_the_results": {"notes": ["Aligned by the mean electrostatic potential, HSE06's valence-band top lies 0.19 eV below r²SCAN+rVV10's, and its conduction-band bottom 0.07 eV above r²SCAN+rVV10's, whose gap is 1.16 eV with the supercell's settings. These values leave out spin–orbit coupling, which narrows the ground state's gap by 0.03 eV. Unless it is said below, a deep level stays put while those edges move, so its depth changes by that edge's shift.", "The level (+1/−1) takes more than one electron at once, but there the charge 0 lies 0.07 eV higher with its electron self-trapped (and its self-interaction taken out), so near that a negative U isn't shown.", "At a charge of +1, it has 1 Al at 1.68 Å and 2 Te at 3.10 Å, where Te had 1 Al at 2.57 Å and 2 Te at 3.02 Å, and lies 1.0 Å off the site. At a charge of −1, it has 1 Al at 1.70 Å, where Te had 1 Al at 2.57 Å and 2 Te at 3.02 Å (of which 2 Te are now 3.34 to 3.52 Å away), and lies 1.2 Å off the site. At a charge of −2, with one unpaired electron and 55% of the atoms' spin on two Te, it has 1 Al at 1.71 Å, where Te had 1 Al at 2.57 Å and 2 Te at 3.02 Å (of which 2 Te are now 3.47 Å away), and lies 1.4 Å off the site, and one Al atom has moved 0.8 Å towards the defect's site. At a charge of −3, it has 1 Al at 1.70 Å, where Te had 1 Al at 2.57 Å and 2 Te at 3.02 Å (of which 2 Te are now 3.60 Å away), and lies 1.4 Å off the site, and one Al atom has moved 1.2 Å towards the defect's site.", "The following capture's numbers are only for information, and aren't settled, since one of its two states is never stable. At a charge of 0 the defect can capture a hole from the valence-band top, which frees 0.93 eV. The atoms then move, by 5.8 amu^½ Å in mass-weighted distance, and give 0.52 eV to phonons, so the emission peaks at 0.41 eV. Of that relaxation, 0.07 eV is the correction for the cell's size, mostly for the ions' polarisation beyond it. The motion and its forces are only those within the cell. By the forces that set off that motion, the phonons' mean energy is 14 meV, and so the Huang–Rhys factor is 38. That makes the band 0.20 eV wide at half its height in the cold, and 0.39 eV at 300 K. The two states' parabolas cross 0.08 eV up, which is the classical barrier to capture without light. Any error in HSE06's gap passes into these energies. This capture is at the level (+1/0), 0.93 eV above the valence-band top and 0.50 eV below the conduction-band bottom. That isn't among the levels above, since the state at a charge of 0 misses being stable by 0.07 eV where it comes nearest. In that state the electron traps itself. It is shared by two Te that were already bonded, and hold 38% and 31% of its orbital. Their bond lengthens from 2.78 to 3.19 Å. Another bond of 3.16 Å, between two Te, shortens by 0.19 Å. Farther out, one F at 3.10 Å moves most, by 0.44 Å.", "That near the conduction-band bottom, and at so high a charge, (−2/−3) may not lie in the gap at all, given the error of the correction for the cell's size.", "With the Fermi level at the valence-band top, the formation energy is 1.63 eV at a charge of 0. By these runs that charge is never stable.", "The charge −2 is stable by only 0.08 eV, which is within this method's error, so it may not be stable at all. Only the nearest neighbours are listed, so longer bonds may be left out."]}, "run_times": {"this_property": ["Our DFT code, r²SCAN single point, 2 runs (7 atoms): 9 s (48 k-points) and 14 s (180 k-points) on 4 vCPUs (AMD EPYC).", "Our DFT code, r²SCAN single point with band energies, 4 runs (7 atoms): from 9 s (48 k-points, bands at 10 k-points) to 16 s (48 k-points, bands at 61 k-points) on 4 vCPUs (AMD EPYC), summing to 54 s.", "Our DFT code, HSE06 single point with band energies (7 atoms, 81 k-points, bands at 8 k-points): 2.5 min on 16 vCPUs (AMD EPYC).", "Our DFT code, r²SCAN DFPT Γ-point phonons, permittivity and Born charges with their ground state (7 atoms, 81 k-points, 192-point k-mesh for the density and further k-points of its own for the field's response): 77 s on 16 vCPUs (AMD EPYC).", "pydefect, finite-size charge corrections, 23 runs: 2 to 4 s each on 4 vCPUs, summing to 59 s.", "Its runs, timed or not, include those on the perfect crystal, and any on an element, but not those behind its hull of competing phases."]}}